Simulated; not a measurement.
{"formula": "LaRuGa5", "space_group": "P4/mmm", "property": "plasma frequency and Fermi velocity", "method": {"name": "r²SCAN", "program": "The DFT code and BoltzTraP2 26.3.1", "known_error": "In our tests on 28 metals, its plasma frequencies missed the measured ones by 13% in the median and were mostly too high, most of all in the magnets Fe and FeSn, at 1.7 and 2.6 times the measured."}, "notes": ["BoltzTraP2 interpolated the bands from 924 irreducible k-points. The sums over the Fermi surface are at 300 K, without spin–orbit coupling. The plasma frequency is Drude's, unscreened. All electrons are taken to have one mean free path λ, which isn't calculated. Correlations that make electrons heavier are left out."], "structure": {"cell": {"a": 4.398, "c": 7.064}, "sites": [["La", "1a", 0, 0, 0], ["Ru", "1b", 0, 0, 0.5], ["Ga", "1c", 0.5, 0.5, 0], ["Ga", "4i", 0, 0.5, 0.3155]], "relaxed_in": "r²SCAN", "starting_structure": "a calculated one from the Open Quantum Materials Database"}, "values": {"plasma_frequency_eV": 4.62, "rms_fermi_velocity_1e5_m_per_s": 6.93, "resistivity_times_mean_free_path_1e-16_ohm_m2": 16.4, "lowest_plasma_frequency_eV": 4.14, "highest_plasma_frequency_eV": 4.85, "resistivity_times_mean_free_path_along_best_axis_1e-16_ohm_m2": 14.8, "resistivity_times_mean_free_path_along_worst_axis_1e-16_ohm_m2": 21.1}, "ground_state": {"method": "r²SCAN", "program": "dft", "energy_above_hull_meV_per_atom": 100, "magnetic_order": "none"}, "notes_on_the_results": {"notes": ["The plasma frequency is 4.85 eV in the ab plane and 4.14 along c, with a root mean square of 4.62. On their own k-mesh, these sums have 0.33 states per eV and atom at the Fermi level.", "The resistivity times λ is 14.8 × 10⁻¹⁶ Ω m² in the ab plane and 21.1 along c, with a harmonic mean of 16.4."]}, "run_times": {"this_property": ["r²SCAN single point with band energies, 2 runs (7 atoms, 384 k-points): 13 s (bands at 65 k-points) and 14 s (bands at 147 k-points) on 4 vCPUs (AMD EPYC).", "r²SCAN single point with band energies, 5 runs (7 atoms, 384 k-points): from 8 s (bands at 320 k-points) to 14 s (bands at 924 k-points) on 16 vCPUs (AMD EPYC), summing to 50 s.", "BoltzTraP2, band interpolation and Boltzmann transport, 4 runs (7 atoms, 4 bands): from 6 s (65 irreducible k-points) to 8 s (924 irreducible k-points) on 4 vCPUs (AMD EPYC), summing to 28 s.", "Together these used 17 vCPU-minutes."]}}